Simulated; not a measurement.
{"formula": "RaGaAtO6", "space_group": "P312", "property": "electric field gradients and quadrupole couplings", "method": {"name": "r²SCAN", "program": "dft", "known_error": "In our tests on 74 crystals, 83 quadrupole couplings of various elements lay typically 10% from the measured ones, and within 25% four times in five, though small ones can be far off."}, "notes": ["The gradients are for atoms at rest. Vzz is the tensor's principal value of largest size. A coupling is the size of eQVzz/h, for the isotope's tabulated quadrupole moment Q (Stone, IAEA, INDC(NDS)-0833, 2021).", "Spin–orbit coupling is left out, which can move the gradients at and beside At. In our tests it moved some heavy elements' by next to nothing, and Bi's in Bi₂Se₃ by over half.", "We haven't compared a gradient at Ra and At with measurement, so the known error doesn't cover it.", "The remaining notes are on the crystal's structure and ground state.", "Nearly all the compounds of At and Ra from which the hull is built are copies of like elements' compounds, so a missing competing phase is likelier than usual.", "Spin–orbit coupling, left out unless a result names it, is strong in At. In our r²SCAN tests it raised four astatides' formation energies by 0.2 eV per At atom, lowered KAtF₄'s by as much, and narrowed the astatides' gaps by up to 0.9 eV.", "The gap in r²SCAN is typically 20 to 30% too narrow, by our tests."], "values": {"sites": {"Ra": {"Vzz_1e21_V_per_m2": -29.6, "asymmetry": 0.0}, "Ga": {"Vzz_1e21_V_per_m2": 0.79, "asymmetry": 0.0, "Vzz_axis": "along c", "isotope": "69Ga", "quadrupole_coupling_size_MHz": 3.25, "highest_NQR_line_MHz": 1.63}, "At": {"Vzz_1e21_V_per_m2": 3.5, "asymmetry": 0.0}, "O": {"Vzz_1e21_V_per_m2": 13.6, "asymmetry": 0.37, "isotope": "17O", "quadrupole_coupling_size_MHz": 8.42, "highest_NQR_line_MHz": 2.46}}}, "structure": {"cell": {"a": 5.313, "c": 6.015}, "sites": [["Ra", "1a", 0, 0, 0], ["Ga", "1d", "1/3", "2/3", 0.5], ["At", "1f", "2/3", "1/3", 0.5], ["O", "6l", 0.0007, 0.3886, 0.6891]], "relaxed_in": "r²SCAN", "starting_structure": "a guess, made by putting other elements into another crystal's structure, with its cell estimated from like compounds, by learned potentials and a fit to DFT's volumes"}, "ground_state": {"method": "r²SCAN", "program": "dft", "energy_above_hull_meV_per_atom": 63, "magnetic_order": "none"}, "notes_on_the_results": {"notes": ["By Löwdin's projections, Ga's p orbital along the axis of Vzz holds 0.43 electrons, and the two across it 0.44 each on average. These counts move charge from anions to cations, so they compare only between sites with like neighbours, and to about 0.03 electron. In our tests an imbalance of under 0.2 electron followed the gradient poorly."]}, "run_times": {"this_property": ["r²SCAN single point with electric field gradients (9 atoms, 294 k-points): 19 s on 4 vCPUs (Intel Xeon).", "r²SCAN single point (9 atoms, 294 k-points): 25 s on 4 vCPUs (Intel Xeon).", "Together these used 2.9 vCPU-minutes."]}}